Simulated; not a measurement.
{"subject": "InAlP₂ with O on 3.12% of the P sites (6.8×10²⁰ cm⁻³)", "series": ["Dopants on 3.12% of the P sites of InAlP₂ (6.8×10²⁰ cm⁻³)", "O on P in InAlP₂"], "host": {"name": "InAlP₂", "space_group": "P-4m2", "conventional_vectors_ang": {"a": [0.0, -4.016, 0.0], "b": [4.016, 0.0, 0.0], "c": [0.0, 0.0, 5.694]}, "about": "Its lattice was relaxed beforehand in our DFT code, with r²SCAN. It's an ordered model of an alloy whose real crystals are usually disordered.", "conduction_edge_at": "M", "valence_edge_at": "Γ"}, "cell": {"about": "One neutral dopant in a periodic cell with the undoped lattice, so the dopants form an ordered array, all of them substitutional, with no pairs, clusters or compensating defects. It doesn't show whether so much can be dissolved, or how much of it would be active in a real sample. In particular, one neutral dopant can't form a negative DX centre by taking another's electron.", "formula": "In16Al16P31O", "nearest_dopants_apart_ang": 11.4, "vectors_ang": [[0.0, 0.0, -11.388], [8.033, 8.033, 5.694], [8.033, -8.033, -5.694]]}, "structure": {"method": "r²SCAN in VASP 6.6.1 (our patched build), on a k-mesh of 3×3×3, through Γ, with our own optimiser. PBEsol first relaxed 6 starts with no symmetry in a cell of 64 atoms: the dopant on its site, with its neighbours moved out or in, with a bond broken in either of two ways, and shaken. r²SCAN then relaxed the lowest few there, each with the symmetry that it nearly had, and the best once more with no symmetry and a bond stretched. A form with less symmetry is taken only if it's lower by about 0.03 eV. In r²SCAN, a dopant whose valence differs from the replaced atom's began with a moment, and unless one is given lost it, or was lower without it. A hybrid's own relaxation, which wasn't run, might trap a carrier that this leaves free.", "site": "P site, beside 2 Al and 2 In", "point_group": "mm2", "keeps_the_site's_symmetry": true, "dopant's_move_ang": 0.66, "bonds_ang": ["Al 1.796", "Al 1.796", "In 2.870", "In 2.870"], "moment_bohr_magnetons": 1.0, "the_replaced_atom's_bonds_ang": ["Al 2.389", "Al 2.389", "In 2.538", "In 2.538"], "atoms_near_the_dopant_ang": ["O 0.000 0.000 0.000", "Al 1.670 0.000 0.661", "Al -1.670 0.000 0.661", "In 0.000 -1.807 -2.230", "In 0.000 1.807 -2.230", "P 1.978 -2.005 1.932", "P -1.978 -2.005 1.932", "P -1.977 2.005 1.932", "P 1.978 2.005 1.932", "P 3.843 0.000 -0.606", "P -3.843 0.000 -0.606", "P 0.000 3.899 -0.694", "P 0.000 -3.899 -0.693", "In 0.000 -2.040 3.515", "In 0.000 2.040 3.515"]}, "lattice_strain": {"method": "r²SCAN in VASP 6.6.1 (our patched build): the doped cell's stress, less the undoped cell's and corrected for the plane waves' cutoff and the forces left on its atoms, over the host's stiffness. This is the strain that would free the cell, to first order, averaged over the dopant's orientations. It includes the free carriers' own effect. The bands below are at the undoped lattice, and the gap's further change is the undoped host's under this strain, in r²SCAN.", "known_error": "Against measured lattices, for 17 dopants in Si, Ge, diamond, GaAs, GaSb and two oxides, the median error in the strain over the dopants' density was 0.25 Å³, or 9%, with every sign right, which passed our check. In those oxides, Nb's in SrTiO₃ was 1% too large, and Sn's in In₂O₃ 37% too small. It has no layered host.", "mean_linear_strain_percent": -0.347, "by_axis_percent": {"across c": -0.751, "along c": 0.46}, "linear_strain_over_the_dopants'_density_ang3": -5.1, "gap's_further_change_eV": -0.06}, "bands": {"method": "Each method is a self-consistent run in VASP 6.6.1 (our patched build) on the structure above, with a Gaussian smearing of 0.08 eV and no spin–orbit coupling. Our own script unfolds its orbitals by projecting them on the host's Bloch states. A doped cell's band edge is where most of the weight of the host's edge state has gone, so the dopant's own states may lie in the gap beyond it. Where the dopant splits degenerate states, an edge or valley is the mean of those that fold onto one k-point of the cell. Changes are from the same cell with no dopant, and an edge's own shift is against the mean potential at the cores of the host's atoms beyond the dopant's neighbours. A share on an atom is that of the weight within all the atoms' spheres. Carriers count as free where over half of their orbital (or 35%, if that gives a whole number of them) lies on the host's few states nearest the edge, or nearly all on its nearest dozen, and the edge itself holds some. Two filled orbitals that share one such state evenly count as one. The plane waves reach 430 eV, with the PAW files Al_GW, In_d_GW, O_GW and P_GW. Levels are from the doped cell's valence edge, and their ranges are over the k-points that were run. The dopant's own are the states with over a quarter of their weight on it, within the energies that were looked at.", "known_error": "Which of a dopant's carriers are bound, and its own levels, weren't checked against measurements, and one dopant in a cell can't be a mixture of charge states. Mo on 6.25% of In₂O₃'s In sites has no free electrons here in HSE06, though measured Mo-doped films have 2 to 5×10²⁰ cm⁻³. In our tests on F in ZnO and Al in Si, a cutoff of 620 eV with finer grids moved the meta-GGAs' change of gap, Fermi level and mass by at most 1%. For Al in 54 atoms of Si, a finer k-mesh moved HSE06's by 3%, 1% and under 1%. The array's shape matters. For 147 dopants in two shapes of cell, scaled to one concentration, r²SCAN's change of gap differed by a median of 0.012 eV (28% of it), and for one in ten by over 0.04 eV, or more than its own size. ", "r²SCAN, a meta-GGA": {"k_mesh": "3×3×3, through Γ", "spin": "It was started with a moment, and the array's moments are all parallel. An edge's level is the two spins' mean.", "outcome": "It gives no free carriers.", "moment_bohr_magnetons": {"cell": 1.0, "in_the_dopant's_sphere": 0.08, "in_its_neighbours'": 0.24}, "undoped_gap_eV": 1.92, "gap_change_eV": 0.132, "conduction_edge": {"shift_eV": 0.077, "weight_kept_percent": 86, "on_the_dopant_percent": 0.5, "split_in_the_majority_spin_between": [{"shift_eV": 0.035, "weight_percent": 50}, {"shift_eV": 0.119, "weight_percent": 37}], "minority_spin_over_majority_eV": 0.012}, "valence_edge": {"shift_eV": -0.054, "weight_kept_percent": 91, "on_the_dopant_percent": 0.8, "minority_spin_over_majority_eV": 0.011}, "gap_between_the_cell's_filled_and_empty_bands_at_the_k_points_run_eV": 0.417, "next_valleys": [{"band": "conduction", "at": "0.21 of the way from Γ to Z", "from_the_edge_when_undoped_eV": 0.134, "change_eV": -0.02}, {"band": "conduction", "at": "R", "from_the_edge_when_undoped_eV": 0.267, "change_eV": 0.037}], "impurity_bands_in_the_gap": [{"spin": "majority", "mean_eV": 0.57, "range_eV": [0.44, 0.62], "filled_percent": 100, "on_the_dopant_percent": 11, "on_its_neighbours_percent": 40, "can_hold_electrons": 1}, {"spin": "minority", "mean_eV": 1.18, "range_eV": [1.04, 1.23], "filled_percent": 0, "on_the_dopant_percent": 11, "on_its_neighbours_percent": 43, "can_hold_electrons": 1}, {"spin": "majority", "mean_eV": 1.95, "range_eV": [1.85, 2.1], "filled_percent": 0, "on_the_dopant_percent": 4, "on_its_neighbours_percent": 49, "can_hold_electrons": 1}], "energies_looked_at_eV": [-1.1, 4.5], "notes": ["The cell's own gap is narrower than that between these edges, since other states lie between them."]}, "TASK, a meta-GGA made for band gaps": {"k_mesh": "3×3×3, through Γ", "spin": "It was started with a moment, and the array's moments are all parallel. An edge's level is the two spins' mean.", "outcome": "It gives no free carriers.", "moment_bohr_magnetons": {"cell": 1.0, "in_the_dopant's_sphere": 0.07, "in_its_neighbours'": 0.18}, "undoped_gap_eV": 2.321, "gap_change_eV": -0.105, "conduction_edge": {"shift_eV": -0.16, "weight_kept_percent": 54, "on_the_dopant_percent": 1.3, "split_in_the_majority_spin_between": [{"shift_eV": -0.305, "weight_percent": 54}, {"shift_eV": 0.404, "weight_percent": 42}], "minority_spin_over_majority_eV": 0.29}, "valence_edge": {"shift_eV": -0.055, "weight_kept_percent": 91, "on_the_dopant_percent": 0.7, "minority_spin_over_majority_eV": 0.015}, "gap_between_the_cell's_filled_and_empty_bands_at_the_k_points_run_eV": 0.967, "next_valleys": [{"band": "conduction", "at": "0.21 of the way from Γ to Z", "from_the_edge_when_undoped_eV": 0.366, "change_eV": 0.219}, {"band": "conduction", "at": "R", "from_the_edge_when_undoped_eV": 0.37, "change_eV": 0.284}], "impurity_bands_in_the_gap": [{"spin": "majority", "mean_eV": 0.65, "range_eV": [0.53, 0.7], "filled_percent": 100, "on_the_dopant_percent": 12, "on_its_neighbours_percent": 37, "can_hold_electrons": 1}, {"spin": "minority", "mean_eV": 1.81, "range_eV": [1.67, 1.86], "filled_percent": 0, "on_the_dopant_percent": 9, "on_its_neighbours_percent": 46, "can_hold_electrons": 1}], "energies_looked_at_eV": [-1.2, 5.2], "notes": ["The cell's own gap is narrower than that between these edges, since other states lie between them.", "This method puts another state lowest at the conduction edge's k-point than the others do, so its edge and its change of gap are that state's."]}, "LAK, a meta-GGA made for gaps and bonding": {"k_mesh": "3×3×3, through Γ", "spin": "It was started with a moment, and the array's moments are all parallel. An edge's level is the two spins' mean.", "outcome": "It gives no free carriers.", "moment_bohr_magnetons": {"cell": 1.0, "in_the_dopant's_sphere": 0.09, "in_its_neighbours'": 0.27}, "undoped_gap_eV": 2.325, "gap_change_eV": 0.129, "conduction_edge": {"shift_eV": 0.08, "weight_kept_percent": 86, "on_the_dopant_percent": 0.7, "split_in_the_majority_spin_between": [{"shift_eV": 0.034, "weight_percent": 50}, {"shift_eV": 0.128, "weight_percent": 36}], "minority_spin_over_majority_eV": 0.011}, "valence_edge": {"shift_eV": -0.049, "weight_kept_percent": 91, "on_the_dopant_percent": 0.7, "minority_spin_over_majority_eV": 0.012}, "gap_between_the_cell's_filled_and_empty_bands_at_the_k_points_run_eV": 0.685, "next_valleys": [{"band": "conduction", "at": "0.21 of the way from Γ to Z", "from_the_edge_when_undoped_eV": 0.137, "change_eV": -0.039}, {"band": "conduction", "at": "R", "from_the_edge_when_undoped_eV": 0.323, "change_eV": null}], "conduction_band_at_the_level_that_one_electron_for_each_dopant_would_reach": {"slope_over_the_undoped_band's": 0.92, "at_each_pair_of_k_points": [0.94, 0.95, 0.89], "with_only_the_seven_nearest_put_down_to_the_array": 0.91, "with_the_array's_own_slowing": 0.87, "weight_kept_percent": 83, "on_the_dopant_percent": 0.8, "mostly_in_its_shell": "p", "on_the_replaced_atom_when_undoped_percent": 1.1}, "impurity_bands_in_the_gap": [{"spin": "majority", "mean_eV": 0.62, "range_eV": [0.52, 0.67], "filled_percent": 100, "on_the_dopant_percent": 12, "on_its_neighbours_percent": 41, "can_hold_electrons": 1}, {"spin": "minority", "mean_eV": 1.47, "range_eV": [1.35, 1.51], "filled_percent": 0, "on_the_dopant_percent": 11, "on_its_neighbours_percent": 44, "can_hold_electrons": 1}, {"spin": "majority", "mean_eV": 2.19, "range_eV": [2.1, 2.32], "filled_percent": 0, "on_the_dopant_percent": 4, "on_its_neighbours_percent": 52, "can_hold_electrons": 1}], "energies_looked_at_eV": [-1.1, 4.8], "notes": ["The cell's own gap is narrower than that between these edges, since other states lie between them."]}, "no_result": {"HSE06": "It wasn't run in this cell."}, "agreement": "The methods agree on the number of free carriers. At the undoped lattice the gap widens in r²SCAN and LAK, and narrows in TASK."}, "run_times": ["PBEsol relaxation of a doped cell in VASP, 6 runs (64 atoms): 319 to 656 s each on 8 vCPUs (AMD EPYC).", "r²SCAN relaxation of a doped cell in VASP, 2 runs (64 atoms): 3,331 to 6,013 s each on 32 vCPUs (Intel Xeon).", "r²SCAN bands of the doped cell in VASP (64 atoms): 2,823 s on 32 vCPUs (AMD EPYC).", "r²SCAN bands of the undoped cell in VASP (64 atoms): 936 s on 32 vCPUs (Intel Xeon).", "TASK bands of the doped cell in VASP (64 atoms): 1,880 s on 32 vCPUs (AMD EPYC).", "TASK bands of the undoped cell in VASP (64 atoms): 1,315 s on 32 vCPUs (AMD EPYC).", "LAK bands of the doped cell in VASP (64 atoms): 1,760 s on 32 vCPUs (AMD EPYC).", "LAK bands of the undoped cell in VASP (64 atoms): 1,003 s on 32 vCPUs (AMD EPYC).", "r²SCAN stress of the doped cell in VASP (64 atoms): 2,672 s on 32 vCPUs (Intel Xeon).", "r²SCAN stress of the undoped cell in VASP (64 atoms): 950 s on 32 vCPUs (AMD EPYC)."]}